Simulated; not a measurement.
{"material": "Hf0.5Zr0.5O2 with Ca on 3.12% of the cation sites, compensating vacancies on 1.56% of the O sites and uncompensated vacancies on 3.12% of the O sites, stress-free", "series": ["Hf0.5Zr0.5O2 with 1 Ca on cation sites, 1 anion vacancy and n uncompensated anion vacancies, in a cell of 32 formula units, stress-free: the number n changes", "Hf0.5Zr0.5O2 with 1 X on cation sites, 1 anion vacancy and 2 uncompensated anion vacancies, in a cell of 32 formula units, stress-free: the element X changes", "Fluorite oxides with 1 Ca on cation sites, 1 anion vacancy and 2 uncompensated anion vacancies, in a cell of 32 formula units, stress-free: the host changes"], "method": "Plane-wave PAW DFT in our DFT code, with static nuclei, in a neutral periodic cell of 32 formula units, Zr16Hf15CaO61. Structures were searched with the learned potential PET-MAD, which also proposed the steps, and relaxed on r²SCAN+rVV10's forces at the k-point (¼, ¼, ¼). Values in r²SCAN, PBEsol and LDA are each relaxed again in that functional, on its own lattice, and HSE06's are single points on the r²SCAN+rVV10 structures. Energies, gaps and charges are taken on four k-points that include Γ, after a search for lower electronic states, which also tries spin in the main method, and in the others if the gap is narrow. A gap is between the last filled and the first empty level there, a defect's included. The smooth cutoff is centred at 570 eV, or 510 eV in HSE06. The cell's edges are free and its angles held, but for the monoclinic phase's own. The polar phase's long axis is a, its polar and spacer layers alternate along b, and its polar axis is c. Space groups are those of the pure oxides. Each phase was tested for a plateau by relaxing its atoms further, towards 0.001 eV/Å, and then its cell if they moved, and any fall of over 0.5 meV per formula unit was kept. The cations are in one fixed quasi-random arrangement. Coordinations are Hoppe's effective ones, with their weighted bond lengths. PET-MAD tried each compensating vacancy or guest anion on each site in turn, separately in each stress-free phase. Uncompensated vacancies were put in one at a time, and r²SCAN+rVV10 tried each on every distinct site of each stress-free phase. The search for the tetragonal phase leans against forms in which Hf and Zr lose their eighth bond, and of two searches for a sevenfold phase, one that keeps it whole is preferred to one that half collapses. Two cells' levels are lined up by the mean electrostatic potential at their O atoms. There is no vibrational, surface or interface energy.", "known_errors": ["The checks against measurements give mean differences, for r²SCAN+rVV10 unless another method is named. Our marks were set beforehand. A value's is in brackets, and changes between compositions or stresses have to be within 50% of their size, with 80% going the right way.", "The polar phase's lattice constants, against measured ones of HfO2 with Ce, Y or Zr and of ZrO2: 0.6% off on 16 values (mark 1%). This met our marks.", "The HSE06 gap, against a film of Hf0.5Zr0.5O2: 6% too high on 1 value (mark 10%). This met our marks.", "The tetragonal phase's energy over the monoclinic's at 0 K, against the heats of that change in hot HfO2 and ZrO2: 28% too high on 2 values (mark 30%); the change is 98% off. This missed our marks.", "Whether the dopants with which one lab found a high remanent polarisation (Y, La, Sr, Ba, Nd, Sm and Er) favour polar over monoclinic HfO2, at 6.25%, more than those with a low one (Al, Ga, In, Mg, Co and Ni): 42 of 42 pairs go the right way. This met our marks. The order within either group wasn't tested.", "Which way HfO2's phases move with more Y, Sr, Ba, Mg or Ce, against experiment: 5 of 6 go the right way. This met our marks. The wrong one is Mg's.", "Other dopants weren't checked, nor the effects of vacancies or strain.", "VASP's r²SCAN+rVV10 differs by 6% on 23 energies (of 36 meV per formula unit on average).", "In undoped crystals, on 33 energies (of 47 meV per formula unit on average), the differences from the RPA are 6% for r²SCAN+rVV10, 33% for r²SCAN, 13% for PBEsol, 35% for LDA and 50% for HSE06.", "A doped cell's stress-free phases are searched twice, the second time harder. So a lower form may remain.", "Another quasi-random arrangement of the dopants changed 84 energies between phases by 24% on average, and 28 meV per formula unit at most."], "doubts": ["Some of these results are doubtful; see the notes after them."], "energy_over_the_polar_phase_meV_per_formula_unit": {"monoclinic (P2₁/c)": {"r²SCAN+rVV10": -20.0, "r²SCAN": -36.7, "PBEsol": -36.0, "LDA": -23.7, "HSE06": -47.2, "methods_agree_on_the_sign": "yes"}, "antipolar orthorhombic (Pbca)": {"r²SCAN+rVV10": -9.8, "r²SCAN": -8.7, "PBEsol": -9.3, "LDA": -6.5, "HSE06": -8.2, "methods_agree_on_the_sign": "yes"}, "tetragonal (P4₂/nmc)": {"r²SCAN+rVV10": 21.8, "r²SCAN": 23.6, "PBEsol": 18.9, "LDA": 10.3, "HSE06": 22.5, "methods_agree_on_the_sign": "yes"}}, "lowest_of_these": {"r²SCAN+rVV10": "monoclinic", "r²SCAN": "monoclinic", "PBEsol": "monoclinic", "LDA": "monoclinic", "HSE06": "monoclinic"}, "changes": {"from": "Hf0.5Zr0.5O2 with Ca on 3.12% of the cation sites and compensating vacancies on 1.56% of the O sites, stress-free", "the monoclinic (P2₁/c) phase's energy over the polar phase's, in meV per formula unit": {"r²SCAN+rVV10": 12.0, "r²SCAN": 11.8, "PBEsol": 13.1, "LDA": 13.0, "HSE06": 12.5, "methods_agree_on_the_sign": "yes"}, "the antipolar orthorhombic (Pbca) phase's energy over the polar phase's, in meV per formula unit": {"r²SCAN+rVV10": 4.9, "r²SCAN": 2.9, "PBEsol": 2.6, "LDA": 6.9, "HSE06": 0.9, "methods_agree_on_the_sign": "too close to tell"}, "the tetragonal (P4₂/nmc) phase's energy over the polar phase's, in meV per formula unit": {"r²SCAN+rVV10": -13.5, "r²SCAN": -15.5, "PBEsol": -14.6, "LDA": -9.7, "HSE06": -14.9, "methods_agree_on_the_sign": "yes"}, "the polar phase's gap, in eV": {"r²SCAN+rVV10": -2.71, "r²SCAN": -2.8, "PBEsol": -2.62, "LDA": -2.63, "HSE06": -3.27, "methods_agree_on_the_sign": "yes"}, "the polar phase's last filled and first empty levels, in eV": {"HSE06": [3.54, 0.28]}}, "phases": {"polar orthorhombic (Pca2₁)": {"search": "The last vacancy had 62 distinct sites, and r²SCAN+rVV10 refined 6.", "r²SCAN+rVV10": {"a_b_c_A": [5.229, 5.044, 5.077], "volume_per_cation_site_A3": 33.47, "by_element": {"Ca": {"coordination": 6.0, "bond_A": 2.307, "bader_charge_e": 1.58}, "Hf": {"coordination": 6.6, "bond_A": 2.125, "bader_charge_e": 2.7}, "Zr": {"coordination": 6.4, "bond_A": 2.146, "bader_charge_e": 2.56}, "O": {"coordination": 3.4, "bond_A": 2.137, "bader_charge_e": -1.36}}, "mean_anion_shifts_from_fluorite_A": {"tetragonal_along_a": 0.326, "polar_along_c": 0.264, "antipolar_along_c": 0.251}, "rms_shift_from_the_pure_phase_A": 0.13}, "r²SCAN": {"a_b_c_A": [5.243, 5.056, 5.091]}, "PBEsol": {"a_b_c_A": [5.219, 5.038, 5.07]}, "LDA": {"a_b_c_A": [5.174, 5.0, 5.028]}, "gap_eV": {"r²SCAN+rVV10": 1.25, "r²SCAN": 1.24, "PBEsol": 0.94, "LDA": 0.9, "HSE06": 1.84}, "lowest_sites_found": [{"what": "anion vacancy", "bonded_sites": ["Zr", "Zr", "Zr", "Zr"], "nearest_dopant_A": 4.0, "nearest_vacancy_A": 2.8}, {"what": "anion vacancy", "bonded_sites": ["Hf", "Zr", "Zr"], "nearest_dopant_A": 3.4, "nearest_vacancy_A": 3.0}, {"what": "anion vacancy", "bonded_sites": ["Ca", "Hf", "Zr"], "nearest_dopant_A": 2.0, "nearest_vacancy_A": 2.8}]}, "monoclinic (P2₁/c)": {"search": "The last vacancy had 62 distinct sites, and r²SCAN+rVV10 refined 6.", "r²SCAN+rVV10": {"a_b_c_A": [5.292, 5.112, 5.198], "angles_deg": [90.0, 90.0, 99.0], "volume_per_cation_site_A3": 34.73, "by_element": {"Ca": {"coordination": 5.9, "bond_A": 2.285, "bader_charge_e": 1.57}, "Hf": {"coordination": 6.5, "bond_A": 2.119, "bader_charge_e": 2.68}, "Zr": {"coordination": 6.4, "bond_A": 2.139, "bader_charge_e": 2.56}, "O": {"coordination": 3.4, "bond_A": 2.133, "bader_charge_e": -1.36}}}, "r²SCAN": {"a_b_c_A": [5.321, 5.135, 5.197], "angles_deg": [90.0, 90.0, 99.2]}, "PBEsol": {"a_b_c_A": [5.291, 5.112, 5.188], "angles_deg": [90.0, 90.0, 99.4]}, "LDA": {"a_b_c_A": [5.235, 5.071, 5.154], "angles_deg": [90.0, 90.0, 99.3]}, "gap_eV": {"r²SCAN+rVV10": 0.75, "r²SCAN": 0.8, "PBEsol": 0.46, "LDA": 0.31, "HSE06": 1.18}, "last_filled_and_first_empty_levels'_shifts_from_the_polar_phase_eV": {"HSE06": [0.19, -0.47]}, "lowest_sites_found": [{"what": "anion vacancy", "bonded_sites": ["Hf", "Zr", "Zr"], "nearest_dopant_A": 4.2, "nearest_vacancy_A": 4.0}, {"what": "anion vacancy", "bonded_sites": ["Hf", "Hf", "Zr", "Zr"], "nearest_dopant_A": 6.0, "nearest_vacancy_A": 4.0}, {"what": "anion vacancy", "bonded_sites": ["Ca", "Hf", "Zr"], "nearest_dopant_A": 2.1, "nearest_vacancy_A": 4.2}]}, "antipolar orthorhombic (Pbca)": {"search": "The last vacancy had 62 distinct sites, and r²SCAN+rVV10 refined 6.", "r²SCAN+rVV10": {"a_b_c_A": [5.244, 5.018, 5.079], "volume_per_cation_site_A3": 33.41, "by_element": {"Ca": {"coordination": 6.0, "bond_A": 2.319, "bader_charge_e": 1.59}, "Hf": {"coordination": 6.5, "bond_A": 2.122, "bader_charge_e": 2.67}, "Zr": {"coordination": 6.4, "bond_A": 2.142, "bader_charge_e": 2.58}, "O": {"coordination": 3.4, "bond_A": 2.134, "bader_charge_e": -1.36}}}, "r²SCAN": {"a_b_c_A": [5.254, 5.032, 5.094]}, "PBEsol": {"a_b_c_A": [5.235, 5.012, 5.072]}, "LDA": {"a_b_c_A": [5.193, 4.974, 5.029]}, "gap_eV": {"r²SCAN+rVV10": 1.51, "r²SCAN": 1.51, "PBEsol": 1.17, "LDA": 1.12, "HSE06": 2.14}, "last_filled_and_first_empty_levels'_shifts_from_the_polar_phase_eV": {"HSE06": [-0.27, 0.03]}, "lowest_sites_found": [{"what": "anion vacancy", "bonded_sites": ["Hf", "Zr", "Zr", "Zr"], "nearest_dopant_A": 4.0, "nearest_vacancy_A": 2.9}, {"what": "anion vacancy", "bonded_sites": ["Hf", "Hf", "Zr", "Zr"], "nearest_dopant_A": 4.2, "nearest_vacancy_A": 4.1}, {"what": "anion vacancy", "bonded_sites": ["Ca", "Hf", "Hf"], "nearest_dopant_A": 2.0, "nearest_vacancy_A": 2.9}]}, "tetragonal (P4₂/nmc)": {"search": "The last vacancy had 62 distinct sites, and r²SCAN+rVV10 refined 6.", "r²SCAN+rVV10": {"a_b_c_A": [5.164, 5.072, 5.075], "volume_per_cation_site_A3": 33.23, "by_element": {"Ca": {"coordination": 6.7, "bond_A": 2.33, "bader_charge_e": 1.58}, "Hf": {"coordination": 6.5, "bond_A": 2.129, "bader_charge_e": 2.73}, "Zr": {"coordination": 6.4, "bond_A": 2.156, "bader_charge_e": 2.55}, "O": {"coordination": 3.4, "bond_A": 2.146, "bader_charge_e": -1.37}}, "rms_shift_from_the_pure_phase_A": 0.16, "share_of_Hf_and_Zr_with_eight_bonds_of_those_that_vacancies_allow": 0.98}, "r²SCAN": {"a_b_c_A": [5.185, 5.093, 5.089]}, "PBEsol": {"a_b_c_A": [5.119, 5.079, 5.092]}, "LDA": {"a_b_c_A": [5.088, 5.022, 5.029]}, "gap_eV": {"r²SCAN+rVV10": 1.43, "r²SCAN": 1.44, "PBEsol": 0.96, "LDA": 1.02, "HSE06": 2.08}, "last_filled_and_first_empty_levels'_shifts_from_the_polar_phase_eV": {"HSE06": [-0.17, 0.07]}, "lowest_sites_found": [{"what": "anion vacancy", "bonded_sites": ["Zr", "Zr", "Zr", "Zr"], "nearest_dopant_A": 4.1, "nearest_vacancy_A": 3.3}, {"what": "anion vacancy", "bonded_sites": ["Hf", "Zr", "Zr", "Zr"], "nearest_dopant_A": 4.0, "nearest_vacancy_A": 5.3}, {"what": "anion vacancy", "bonded_sites": ["Ca", "Hf", "Hf", "Zr"], "nearest_dopant_A": 2.1, "nearest_vacancy_A": 3.3}]}, "non-polar orthorhombic (Pbcn)": {"not_found": "The Pbcn phase wasn't found with fewer vacancies, so there was no cell to put these in."}}, "r²SCAN+rVV10_structure_of_the_polar_phase": {"cell_A": [[10.458, 0.0, 0.0], [0.0, 10.088, 0.0], [0.0, 0.0, 10.154]], "fractional_positions": {"Ca": "0.0073 0.0036 0.0067", "Hf": "0.0174 0.0089 0.4962; 0.9848 0.2377 0.7508; 0.0155 0.5059 0.5015; 0.9843 0.7401 0.2530; 0.2662 0.2414 0.4988; 0.2677 0.7437 0.4993; 0.4826 0.2425 0.2501; 0.4841 0.2402 0.7482; 0.5117 0.5046 0.0016; 0.5175 0.5086 0.5016; 0.4814 0.7400 0.2507; 0.7374 0.0116 0.7470; 0.7653 0.2428 0.9997; 0.7678 0.2415 0.4995; 0.7483 0.7392 0.0131", "Zr": "0.9852 0.2430 0.2473; 0.0116 0.5150 0.9965; 0.0105 0.7466 0.7438; 0.2336 0.0097 0.2506; 0.2296 0.0074 0.7437; 0.2614 0.2387 0.9975; 0.2326 0.5080 0.2480; 0.2344 0.5021 0.7522; 0.2639 0.7416 0.9963; 0.5155 0.0108 0.9988; 0.5177 0.0097 0.4975; 0.4849 0.7417 0.7481; 0.7369 0.0136 0.2459; 0.7343 0.5066 0.2550; 0.7390 0.5083 0.7536; 0.7696 0.7448 0.5074", "O": "0.1353 0.1469 0.1282; 0.1176 0.1477 0.3762; 0.1329 0.1376 0.6209; 0.1226 0.1470 0.8695; 0.0651 0.4144 0.1803; 0.1837 0.4107 0.4306; 0.0691 0.4031 0.6737; 0.1816 0.4147 0.9332; 0.1283 0.6494 0.1185; 0.1168 0.6457 0.3775; 0.1393 0.6453 0.6306; 0.0758 0.9033 0.1960; 0.1875 0.9146 0.4375; 0.1396 0.8607 0.8838; 0.3850 0.1065 0.1245; 0.3683 0.1089 0.3751; 0.3855 0.1048 0.6240; 0.3653 0.1022 0.8756; 0.3170 0.3409 0.1805; 0.4336 0.3418 0.4310; 0.3168 0.3341 0.6794; 0.4317 0.3411 0.9256; 0.3808 0.6053 0.1238; 0.3666 0.6070 0.3744; 0.3868 0.6059 0.6239; 0.3607 0.6084 0.8746; 0.3213 0.8434 0.1724; 0.4329 0.8427 0.4246; 0.3190 0.8411 0.6744; 0.4270 0.8462 0.9234; 0.6300 0.1472 0.1239; 0.6183 0.1461 0.3732; 0.6345 0.1463 0.6242; 0.6149 0.1452 0.8746; 0.5644 0.4096 0.1794; 0.6822 0.4089 0.4325; 0.5691 0.4111 0.6835; 0.6851 0.4170 0.9343; 0.6268 0.6417 0.1316; 0.6146 0.6464 0.3801; 0.6391 0.6429 0.6310; 0.6110 0.6445 0.8811; 0.5755 0.9023 0.1722; 0.6872 0.9100 0.4273; 0.5736 0.9069 0.6757; 0.6949 0.9098 0.9256; 0.8744 0.1178 0.1282; 0.8681 0.1063 0.3757; 0.8856 0.1070 0.6228; 0.8602 0.1150 0.8698; 0.8160 0.3459 0.1763; 0.9309 0.3437 0.4273; 0.8167 0.3418 0.6761; 0.9268 0.3522 0.9181; 0.8758 0.6080 0.1301; 0.8659 0.6077 0.3812; 0.8906 0.6044 0.6326; 0.8781 0.6546 0.8867; 0.8319 0.8520 0.1600; 0.9354 0.8397 0.4294; 0.8346 0.8485 0.6848"}}, "notes_on_the_results": {"doubts": ["In the monoclinic phase our DFT code warned of no_initial_moments.", "Of the Hf and Zr that could have eight bonds in the tetragonal cell, fewer keep them in r²SCAN (62%) and PBEsol (36%) than in r²SCAN+rVV10 (98%). So that cell has distorted there, and part of the difference between the functionals is one of structure."]}, "run_times": ["one phase's search with PET-MAD, and its r²SCAN+rVV10 relaxations in our DFT code, 5 runs (95 atoms): 426 to 1,090 s each on 4 vCPUs (AMD EPYC).", "one phase's search with PET-MAD, and its r²SCAN+rVV10 relaxations in our DFT code, 5 runs (95 atoms): 590 to 1,316 s each on 8 vCPUs (AMD EPYC).", "r²SCAN+rVV10 single points in our DFT code with a vacancy on each distinct site, and relaxations with steps from PET-MAD, 8 runs (93 to 94 atoms): 1,600 to 12,253 s each on 8 vCPUs (AMD EPYC, AMD EPYC 9755, Intel Xeon).", "tighter r²SCAN+rVV10 relaxations of the phases in our DFT code, 4 runs (93 atoms): 61 to 283 s each on 8 vCPUs (AMD EPYC 9755).", "r²SCAN+rVV10 single points in our DFT code, with a search for lower electronic states and Bader charges (93 atoms): 4,579 s on 8 vCPUs (AMD EPYC 9755).", "the phases, bands and saddle relaxed again in r²SCAN, in our DFT code, with steps from PET-MAD (93 atoms): 22,265 s on 8 vCPUs (AMD EPYC).", "tighter r²SCAN relaxations of the phases in our DFT code (93 atoms): 273 s on 8 vCPUs (AMD EPYC).", "r²SCAN single points in our DFT code, with a search for lower electronic states (93 atoms): 1,928 s on 8 vCPUs (AMD EPYC).", "the phases, bands and saddle relaxed again in PBEsol, in our DFT code, with steps from PET-MAD (93 atoms): 22,543 s on 8 vCPUs (AMD EPYC 9755).", "tighter PBEsol relaxations of the phases in our DFT code (93 atoms): 607 s on 8 vCPUs (AMD EPYC).", "PBEsol single points in our DFT code, with a search for lower electronic states (93 atoms): 566 s on 8 vCPUs (AMD EPYC).", "the phases, bands and saddle relaxed again in LDA, in our DFT code, with steps from PET-MAD (93 atoms): 16,452 s on 8 vCPUs (AMD EPYC).", "tighter LDA relaxations of the phases in our DFT code (93 atoms): 179 s on 8 vCPUs (AMD EPYC).", "LDA single points in our DFT code, with a search for lower electronic states (93 atoms): 1,067 s on 8 vCPUs (AMD EPYC 9755).", "HSE06 single points in our DFT code, with a search for lower electronic states (93 atoms): 348 s on one H100."]}